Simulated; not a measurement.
{"formula": "MgTiO3", "space_group": "R-3", "property": "the thermal expansion, the Grüneisen parameter, and the volume and bulk modulus when warm", "method": {"name": "quasi-harmonic phonons, starting from the crystal as relaxed in r²SCAN", "program": "The DFT code; the learned potential PET-OMAD; the learned potential PET-MAD; the learned potential PET-OMat", "settings": {"functional": "r2SCAN", "axes": false}, "run_in": "r²SCAN", "by_quantity": ["bulk modulus: r²SCAN, Reuss's bound at 300 K", "Grüneisen parameter: r²SCAN, quasi-harmonic to first order, at 300 K", "heat capacity: r²SCAN, quasi-harmonic to first order, at constant pressure, with the electrons' part, if any, at 300 K", "linear thermal expansion: r²SCAN, quasi-harmonic to first order, at 300 K; a mean over directions", "mean linear thermal expansion: r²SCAN, quasi-harmonic to first order; a mean over directions"], "in_general": "Phonons at a few wavevectors are calculated with the crystal pulled and pushed, after relaxing it in the chosen functional. Grüneisen's relation gives the expansion, at the volume of 0 K. Further anharmonicity and magnetic disorder are left out. For 50 simple crystals at 300 K, PBEsol and r²SCAN were typically 5–10% off measurement, and one time in ten a quarter off (Adachi, 2009; Corruccini and Gniewek, 1961; others). The DFT code gives the forces and stresses. Our own scripts take the compliance and the phonons by finite differences, and sum over the modes. Learned potentials, on structures that they relaxed, usually guide the choice of wavevectors and swelling.", "caveats": ["Learned potentials only chose its wavevectors and screened its stability.", "This first-order formula was chosen here over the full quasi-harmonic one because it matched measured expansions better, and this crystal may have been among those compared."]}, "caution": "Some of these results are doubtful; see the notes after them.", "values": {"mean_linear_thermal_expansion_at_300_K_by_r²SCAN_in_10⁻⁶/K": 8.1, "mean_linear_thermal_expansion_from_300_to_1000_K_by_r²SCAN_in_10⁻⁶/K": 9.9, "mean_Grüneisen_parameter_at_300_K_by_r²SCAN": 1.42, "thermal_pressure_coefficient_at_300_K_by_r²SCAN_in_MPa/K": 4.17, "Reuss_bulk_modulus_at_300_K_by_r²SCAN_in_GPa": "168.5 (and 176.8 at 0 K without vibrations)", "heat_capacity_at_constant_pressure_at_300_K_by_r²SCAN_in_J/(K·mol_of_atoms)": 18.5, "volume_at_300_K_with_vibrations_by_r²SCAN_in_Å³_per_atom": "10.36 (and 10.23 without them)", "mean_linear_thermal_expansion_at_300_K_in_the_full_quasi-harmonic_approximation_by_r²SCAN_in_10⁻⁶/K": 8.4, "share_of_the_positive_part_of_the_expansion_at_300_K_that_modes_with_a_negative_Grüneisen_parameter_cancel_by_r²SCAN_in_%": 0}, "structure": {"cell": {"a": 5.054, "c": 13.879}, "sites": [["Mg", "6c", 0, 0, 0.1454], ["Ti", "6c", 0, 0, 0.356], ["O", "18f", 0.0177, 0.3717, 0.92]], "relaxed_in": "r²SCAN", "starting_structure": "a measured one from the Crystallography Open Database"}, "notes_on_the_results": {"notes": ["Thermal expansion, quasi-harmonic to first order, in the DFT code with r²SCAN. The phonons are frozen waves at one special wavevector, in a supercell of 20 atoms, with the crystal pulled and pushed by up to 0.8%. The wavevectors were chosen by the learned potentials PET-OMAD and PET-MAD, which give 9.0 and 9.1 × 10⁻⁶/K for the mean coefficient, on structures that the potentials relaxed and DFT didn't. In our tests such a set typically missed a denser one's mean coefficient by 1%, and one time in ten by 4%.", "At 300 K the mean linear coefficient is 8.1 × 10⁻⁶/K. The mean coefficient is 2.3 at 100 K, 6.1 at 200 K, 9.1 at 400 K, 9.7 at 500 K, 10.2 at 700 K, 10.5 at 1000 K and 10.6 at 1300 K, and averages 9.9 from 300 to 1000 K. The modes and the stiffness are kept as at 0 K, so a real crystal's coefficient usually rises further when hot.", "At 300 K the coefficient is the mean Grüneisen parameter, 1.42, times the heat capacity, 2.94 J/(K cm³), over three times the bulk modulus, 170.9 GPa by Reuss's bound, all at the volume that zero-point motion gives at 0 K. The first two multiply to the thermal pressure coefficient, by which the pressure rises at fixed volume: 4.17 MPa/K. The full quasi-harmonic approximation, which lets the crystal soften as it swells and here, as a simplification, takes each frequency as a straight line in the strain, gives 8.4 × 10⁻⁶/K, and in insulators tends to overshoot.", "The lowest third of the modes, at 227 cm⁻¹ on average and with 41% of their kinetic energy on O, have a Grüneisen parameter of 1.38, and add 3.2 × 10⁻⁶/K to the mean coefficient. For the middle third (372 cm⁻¹, 57% on O) those are 1.67 and 3.3, and for the highest (600 cm⁻¹, 82% on O) 1.12 and 1.5. In our test, a finer set of wavevectors typically moved such a parameter by under 0.1, but by up to 0.4, and a frequency by up to 6%. No mode at these wavevectors has a negative Grüneisen parameter.", "Zero-point motion changes the static crystal's volume by +0.89%, and warming to 300 K by a further +0.37%, which makes 10.36 Å³ per atom. That takes the bulk modulus from the static crystal's 176.8 GPa to 168.5. The heat capacity at 300 K is 18.3 J/(K·mol of atoms) at constant volume, and 18.5 at constant pressure.", "The calculated modes' frequencies follow, in cm⁻¹ at the volume of 0 K, with each one's Grüneisen parameter under an even pressure in brackets. At q = (1/2, 0, 1/2): 133 (1.49), 164 (1.67), 164 (1.02), 199 (0.58), 211 (1.22), 226 (1.72), 285 (1.08), 286 (0.90), 291 (2.14), 312 (2.05), 313 (1.50), 330 (1.33), 332 (1.92), 347 (1.84), 355 (1.52), 375 (1.51), 383 (2.04), 414 (1.34), 432 (1.92), 444 (1.76), 446 (0.68), 484 (0.96), 485 (1.86), 529 (1.27), 578 (1.22), 598 (1.17), 671 (1.08), 687 (1.02), 740 (0.86), 781 (0.82). Here q is in the reciprocal axes of the conventional cell.", "In DFT the crystal is stable at the wavevectors that were calculated, near the volume that zero-point motion gives it, and hasn't been tested elsewhere. It is stable throughout the zone in the learned potentials PET-OMAD, PET-MAD and PET-OMat, on structures that the potentials relaxed and DFT didn't. Left out are defects, melting and other changes of phase, and any anharmonicity beyond the modes' shift with strain."], "on_the_method": {"caveats": ["The wavevectors were chosen by the learned potentials PET-OMAD and PET-MAD, which give 9.0 and 9.1 × 10⁻⁶/K for the mean coefficient, on structures that the potentials relaxed and DFT didn't. In our tests such a set typically missed a denser one's mean coefficient by 1%, and one time in ten by 4%.", "For the middle third (372 cm⁻¹, 57% on O) those are 1.67 and 3.3, and for the highest (600 cm⁻¹, 82% on O) 1.12 and 1.5. In our test, a finer set of wavevectors typically moved such a parameter by under 0.1, but by up to 0.4, and a frequency by up to 6%."]}}, "run_times": {"this_calculation": ["The learned potential PET-OMAD, relaxation, and quasi-harmonic phonons in supercells (10-atom unit cell): 30 s on 4 vCPUs (AMD EPYC).", "The learned potential PET-MAD, relaxation, and quasi-harmonic phonons in supercells (10-atom unit cell): 38 s on 4 vCPUs (AMD EPYC).", "The learned potential PET-OMat, relaxation, and quasi-harmonic phonons in supercells (10-atom unit cell): 30 s on 4 vCPUs (AMD EPYC).", "r²SCAN single point, 50 runs: from 8 s (10 atoms, 6×6×6 k-mesh) to 85 s (20 atoms, 60 k-points) on 4 vCPUs (Intel Xeon), summing to 29 min.", "Together these used 2.0 vCPU-hours."]}}